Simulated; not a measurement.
{"formula": "TmCu3Mn4O12", "space_group": "Im-3", "property": "orbital make-up of the electronic states", "method": {"name": "r²SCAN+U (U = 3 eV on Cu and 1.7 eV on Mn), with Löwdin's projections of the states", "program": "our DFT code", "known_error": "In our tests on eleven compounds of Cr to Ni, VASP's U, which acts on other orbitals than our DFT code's, gave the d states 1 to 9 points more of the valence edge, in one made the lowest empty state another band's, and moved the d states' centre up by up to 0.4 eV and the anion's p down by up to 0.6 in the five where those were compared, while another choice of orbitals often changes a share by 10 to 60% of itself."}, "notes": ["Our DFT code projects the states on free atoms' orbitals, made orthogonal by Löwdin's method, and our own script averages over energy, so counts and shares are approximate.", "A shell's centre is the mean energy of the middle 80% of its filled states, over all its element's atoms, and its marks are the means around their 10% and 90% points. Its count includes its share of the bonds, so a formally empty shell has one too.", "What a shell has below the lowest energy that is counted, as in the 2s bands of N, O and F, is left out, so its count can be short.", "Energies are from the Fermi level, and states are counted down to −12 eV. A shell may have gaps between its marks, so its centre is a mean and needn't be a level. Weight in a distant band can pull a mark far out, and the centre too.", "The U lowers the filled states of the shell that it acts on and raises the empty ones, so these figures depend on its size.", "Densities of states are of both spins, and are converged to about 5%, except beside narrow peaks and in dips. Those at the Fermi level are averaged over about 0.1 eV, so beside a steep edge they take in its tail.", "The rest of the states lies in shells that aren't named, such as most elements' outer s, or in no orbital, as between the atoms. Most metals' empty p shells aren't projected on, so their neighbours' counts and shares take in part of that weight.", "The d shell of Tm is wide enough to take in part of the neighbours' states, so its weight in the filled states and at the Fermi level can be too high.", "The remaining notes are on the crystal's structure and ground state.", "Tm is calculated as trivalent, with its 4f electrons held in the core, so their moment and levels are left out. Its PAW file is pslibrary's, regenerated with an added f projector that was set by agreement with VASP.", "r²SCAN+U can choose the wrong magnetic order, or give one to a crystal that really has none."], "caution": "The crystal's structure or ground state is in some doubt; see the notes after the results.", "values": {"filled_shells": {"Tm 5d": {"electrons_per_atom": 1.1, "centre_eV": -4.46, "lower_mark_eV": -7.3, "upper_mark_eV": -2.1}, "Cu 3d": {"electrons_per_atom": 9.2, "centre_eV": -4.34, "lower_mark_eV": -6.6, "upper_mark_eV": -2.6}, "Mn 3d": {"electrons_per_atom": 4.8, "centre_eV": -5.07, "lower_mark_eV": -7.2, "upper_mark_eV": -2.2}, "O 2p": {"electrons_per_atom": 5.0, "centre_eV": -4.33, "lower_mark_eV": -7.0, "upper_mark_eV": -1.9}}, "states_at_the_fermi_level_per_eV_per_atom": 0.14, "mean_states_per_eV_per_atom_in_ranges_from_the_fermi_level": {"−1.5 to 0 eV": 0.11, "−0.3 to 0 eV": 0.13, "0 to 0.3 eV": 0.19, "0 to 1.5 eV": 0.17}, "shares_at_the_fermi_level_percent": {"Mn 3d": 54, "O 2p": 31, "Cu 3d": 5, "the rest": 10}, "states_at_the_fermi_level_per_eV_per_atom_of_its_element": {"Tm 5d": 0.005, "Cu 3d": 0.051, "Mn 3d": 0.39, "O 2p": 0.074}}, "structure": {"cell": {"a": 7.241}, "sites": [["Tm", "2a", 0, 0, 0], ["Cu", "6b", 0, 0.5, 0.5], ["Mn", "8c", 0.25, 0.25, 0.25], ["O", "24g", 0, 0.1772, 0.2959]], "relaxed_in": "r²SCAN+U (U = 3 eV on Cu and 1.7 eV on Mn)", "starting_structure": "a calculated one from the Materials Project"}, "ground_state": {"method": "r²SCAN+U", "program": "our DFT code", "energy_above_hull_meV_per_atom": 12, "magnetic_order_without_4f_moments": "ferrimagnetic"}, "notes_on_the_results": {"notes": ["Within 1.5 eV of the Fermi level the density of states, per eV and atom and averaged over about 0.1 eV, is highest (0.36) at the lower end of that range. Unaveraged, it is under 0.002, as in a gap or a very light band, from about −1.03 to −0.58 eV.", "The remaining notes are on the crystal's structure and ground state.", "The electrons with a U may settle in several states, and this is the lowest that a search found in this cell.", "The ground state's Fermi level lies about 0.6 eV above a gap of about 0.4 eV, with 1 electron between them for every 20 atoms.", "The crystal comes out as a metal with its U, which suits insulators: a U favours moments, and an order of charges or orbitals that would open a gap can be missed."]}, "run_times": {"this_property": ["Our DFT code, r²SCAN+U single point with density of states (20 atoms, 7×7×7 k-mesh, 13×13×13 k-mesh for the density of states, spin-polarised): 64 s on 16 vCPUs (AMD EPYC)."]}}